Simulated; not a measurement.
{"what": "The passage of one Cr atom through monolayer 1H-MoSe₂ with two neighbouring empty Se columns.", "series": ["Metals through monolayer 1H-MoSe₂ with two neighbouring empty Se columns (the metal changes)", "Cr through openings in monolayer 1H-MoSe₂ (the opening changes)"], "method": "Plane-wave PAW DFT in our DFT code, with a smooth cutoff about 480 eV, Gaussian smearing of 0.01 eV, a dipole correction and a search for lower electronic states at each minimum and top. Structures, and every value that names no other method, are from r²SCAN+rVV10 on Γ alone, at its own lattice constant. The values of HSE06+rVV10, rev-vdW-DF2, RPBE are single points at those structures, and not their own minima or saddles. HSE06's rVV10 has our DFT code's own fitted damping. RPBE has no dispersion. Each value under energies includes the change that r²SCAN+rVV10 gave on a Γ-centred 3×3 k-mesh. The periodic cell is neutral, with one guest, and the sheet free-standing, with no substrate, metal film or field. Energies are static, with no zero-point or thermal terms, and with collinear spin and no spin–orbit coupling.", "search": "The learned potential PET-MAD-S 1.6 proposed the structures: it dropped the atom on up to ten spots of each face (or of one, where they're alike) and put it at 16 random places in the sheet, all within 3.1 Å of the defect's middle, and relaxed 14 ways through, of which 3 had their minima relaxed in DFT. The minima and tops given here were then relaxed in r²SCAN+rVV10, with every atom free and the cell fixed, the tops by a climbing elastic band. The atom was also dropped into the widest channel, and straight over the potential's best landing, in r²SCAN+rVV10 itself. The path is the lowest over all those hops, which may be joined through copies by symmetry. Hops that looked far lower than the highest weren't climbed. No path was tried on which the atom stays behind in place of one of the sheet's, so a lower route may exist. Bands were split at their relaxed dips, which then count as stops. The landings and the path were chosen on the coarser k-mesh. In choosing the deepest minimum, two more within 0.15 eV of the lowest were also compared on the finer one.", "lab_check": "The barriers are unchecked, as we found no measured one for a metal's passage through a known opening. Against related measurements, mostly on supported sheets or bulk crystals, r²SCAN+rVV10 missed two of our marks. Taking a top under the free atom's energy plus 0.3 eV as passable, it gave 4 of 5 reported outcomes (3 of them inferred with DFT's help), but not the only one that was blocked, Au at bilayer silica. For K on graphene it gave a binding 46% (0.46 eV) stronger, and a height just over 7% lower, than those on graphite, against marks of 25% and 7%. It met our marks on 6 bond lengths in graphene's holes (1.2% off on average; 4 are EXAFS fits of N-doped carbon powders) and on adatoms' sites and magnetism (5 of 6 right, but not Co's site).", "known_errors": "The search can miss a lower path or minimum. A second one, with other random starts and twice the effort, moved 5 of 58 random cases' barriers by over 0.1 eV: one down by 0.4 eV (53%), and four up by 8 to 14%. Another learned potential led DFT to a barrier over 0.1 eV lower in 2 of 27 (by 4 to 5%), and to such a deeper minimum in 1 of 28 (by 7% of its binding). Cells about twice as large moved 10 barriers by 0.05 eV on average (1.5% of their mean, but 45% of the smallest), and their binding energies by up to 7%, though the cases that depend most on the k-mesh weren't among them. In 4 cases VASP, on the same structures, differed by up to 0.02 eV in the barrier (at most 8%) and up to 0.13 eV in the binding energy (29% of that one).", "definitions": "A minimum counts if the guest has pulled none of the sheet's atoms from its place and lies within 3.9 Å of the defect's axis, or else only where no other was found. A landing is the lowest such one that an atom dropped from that side relaxed into, which can lie within the sheet, or at which the proposed paths stopped at over 2.2 Å from the middle on that side, if the way from there has the same top. A barrier is the path's top over that landing, so it leaves out the energy to get away again afterwards. The binding energy is the free atom's and the empty sheet's, less that of the deepest minimum that counts, which needn't lie on the path. A height is over the sheet's middle plane, as that lies about the atom. The solid metal is antiferromagnetic bcc Cr.", "empty_sheet": {"cell": "Mo27Se50", "unstrained_lattice_constant_A": 3.304, "faces_are_alike": true, "widest_straight_channel_radius_to_the_nuclei_A": 2.0, "cell_moment_muB": {"r²SCAN+rVV10": 0.0, "HSE06+rVV10": 0.0, "rev-vdW-DF2": 0.0, "RPBE": 0.0}, "highest_filled_and_lowest_empty_level_from_the_upper_vacuum_eV": {"r²SCAN+rVV10": [-5.41, -4.77], "HSE06+rVV10": [-5.7, -4.52]}, "about": "This is the lowest form that was found from starts near the plain cut. One whose atoms have hopped to other sites could be lower.", "largest_move_as_the_opening_relaxed_A": 1.86}, "free_atom_moment_muB": {"r²SCAN+rVV10": 6.0, "HSE06+rVV10": 6.0, "rev-vdW-DF2": 6.0, "RPBE": 6.0}, "outcome": "A negative barrier means that those single points put the top's structure under the landing's, so that they show no barrier at that structure. In r²SCAN+rVV10 the cell's moment is 4 μB at the upper landing and 2 at the top, so the barrier assumes that the spin changes freely on the way. In r²SCAN+rVV10 the opening holds the atom 2.1 eV more tightly than the perfect sheet does, so getting away costs more than passing.", "energies": {"barrier_from_above_eV": {"r²SCAN+rVV10": 0.24, "HSE06+rVV10": 0.36, "rev-vdW-DF2": -0.17, "RPBE": 0.07}, "binding_energy_eV": {"r²SCAN+rVV10": 3.24, "HSE06+rVV10": 3.11, "rev-vdW-DF2": 3.36, "RPBE": 2.62}, "top_over_the_free_atom_eV": {"r²SCAN+rVV10": -2.9, "HSE06+rVV10": -2.74, "rev-vdW-DF2": -3.33, "RPBE": -2.44}, "top_over_the_deepest_minimum_eV": {"r²SCAN+rVV10": 0.34, "HSE06+rVV10": 0.37, "rev-vdW-DF2": 0.03, "RPBE": 0.18}, "deepest_minimum_over_the_solid_metal_eV": {"r²SCAN+rVV10": 0.51}, "top_over_the_solid_metal_eV": {"r²SCAN+rVV10": 0.85}, "deepest_minimum_over_an_adatom_on_the_perfect_sheet_eV": {"r²SCAN+rVV10": -2.09, "HSE06+rVV10": -2.08, "rev-vdW-DF2": -2.21, "RPBE": -1.97}, "top_over_an_adatom_on_the_perfect_sheet_eV": {"r²SCAN+rVV10": -1.74, "HSE06+rVV10": -1.71, "rev-vdW-DF2": -2.19, "RPBE": -1.8}}, "agreement": {"barrier_from_above": "The 4 functionals span 0.53 eV (221% of r²SCAN+rVV10's value), and differ in sign.", "binding_energy": "The 4 functionals span 0.74 eV (23% of r²SCAN+rVV10's value), and agree on the sign.", "top_over_the_free_atom": "The 4 functionals span 0.89 eV (31% of r²SCAN+rVV10's value), and agree on the sign."}, "landing_from_above": {"height_A": 1.7, "nearest_neighbours_A": {"Se": [2.54, 2.61, 2.65], "Mo": [2.59, 2.8]}, "guest_hirshfeld_moment_muB": 3.78, "guest_bader_charge_e": 0.78, "largest_move_of_a_sheet_atom_A": 0.22, "cell_moment_muB": {"r²SCAN+rVV10": 4.0, "HSE06+rVV10": 4.0, "rev-vdW-DF2": 4.0, "RPBE": 4.0}, "highest_filled_and_lowest_empty_level_from_the_upper_vacuum_eV": {"r²SCAN+rVV10": [-5.04, -4.69], "HSE06+rVV10": [-5.34, -4.6]}}, "deepest_minimum": {"height_A": 1.71, "nearest_neighbours_A": {"Se": [2.46, 2.5, 2.54], "Mo": [2.6, 2.83, 2.88]}, "guest_hirshfeld_moment_muB": 3.54, "guest_bader_charge_e": 0.84, "sheet_bonds_opened": ["Mo–Mo from 2.52 to 3.45 Å", "Mo–Mo from 2.70 to 4.19 Å"], "sheet_bonds_made": ["Mo–Mo from 3.89 to 2.35 Å"], "largest_move_of_a_sheet_atom_A": 1.31, "cell_moment_muB": {"r²SCAN+rVV10": 4.0, "HSE06+rVV10": 4.0, "rev-vdW-DF2": 4.0, "RPBE": 4.0}, "highest_filled_and_lowest_empty_level_from_the_upper_vacuum_eV": {"r²SCAN+rVV10": [-5.28, -4.96], "HSE06+rVV10": [-5.57, -4.67]}}, "top_of_the_path": {"height_A": -0.0, "nearest_neighbours_A": {"Mo": [2.23, 2.48, 2.98, 3.05], "Se": [2.76, 2.77]}, "guest_hirshfeld_moment_muB": 2.92, "guest_bader_charge_e": 0.69, "largest_move_of_a_sheet_atom_A": 0.32, "cell_moment_muB": {"r²SCAN+rVV10": 2.0, "HSE06+rVV10": 2.0, "rev-vdW-DF2": 2.0, "RPBE": 2.0}, "highest_filled_and_lowest_empty_level_from_the_upper_vacuum_eV": {"r²SCAN+rVV10": [-5.18, -4.75], "HSE06+rVV10": [-5.51, -4.64]}, "energy_of_bending_the_sheet_alone_eV": 0.56}, "path": {"about": "From above to below, in r²SCAN+rVV10, without the finer mesh. Energies count from the landing from above, and the images' include the smearing's entropy.", "steps": [{"minimum_eV": 0.0, "height_A": 1.7, "nearest_neighbours_A": {"Se": [2.54, 2.61, 2.65], "Mo": [2.59, 2.8]}}, {"hop": "climbed", "top_eV": 0.13, "images_height_A": [1.7, 1.73, 1.75, 1.63, 1.44], "images_eV": [0.0, 0.04, 0.13, 0.02, -0.08], "images_cell_moment_muB": [4.0, 2.0, 2.0, 2.0, 2.0]}, {"minimum_eV": -0.08, "height_A": 1.44, "nearest_neighbours_A": {"Mo": [2.47, 2.82], "Se": [2.54, 2.55, 2.64]}}, {"hop": "climbed", "top_eV": 0.22, "images_height_A": [1.44, 0.99, 0.49, -0.0, -0.79, -1.44], "images_eV": [-0.08, 0.04, 0.16, 0.22, 0.1, -0.08], "images_cell_moment_muB": [2.0, 2.0, 2.0, 2.0, 2.0, 2.0]}, {"minimum_eV": -0.08, "height_A": -1.44, "nearest_neighbours_A": {"Mo": [2.47, 2.81], "Se": [2.54, 2.54, 2.64]}}, {"hop": "climbed", "top_eV": 0.13, "images_height_A": [-1.44, -1.63, -1.75, -1.76, -1.67], "images_eV": [-0.08, 0.03, 0.13, 0.03, 0.07], "images_cell_moment_muB": [2.0, 2.0, 2.0, 4.0, 4.0]}, {"minimum_eV": 0.0, "height_A": -1.7, "nearest_neighbours_A": {"Se": [2.54, 2.61, 2.65], "Mo": [2.59, 2.8]}}], "crosses_this_far_from_the_axis_A": 3.1, "higher_paths_tops_eV": [0.32, 1.52, 1.52]}, "structures": {"about": "Cartesian positions in Å, from r²SCAN+rVV10, of the guest and of 24 of the sheet's atoms about its way.", "cell": [[14.866, 8.583, 0.0], [-14.866, 8.583, 0.0], [0.0, 0.0, 17.0]], "empty": ["Mo 2.14 -0.85 0.00", "Se 3.93 -1.35 1.68", "Se 3.93 -1.35 -1.68", "Se -3.90 1.49 -1.64", "Mo 5.65 -0.39 0.00", "Mo -0.38 -0.86 0.00", "Mo -2.23 2.57 0.00", "Se -2.41 4.35 1.70", "Se -2.41 4.35 -1.70", "Mo 0.11 2.32 0.00", "Se 0.83 0.56 1.72", "Se 0.83 0.56 -1.72", "Mo -0.78 5.26 0.00", "Se 0.81 4.11 1.64", "Se 0.81 4.11 -1.64", "Mo 4.16 2.47 0.00", "Se 5.73 1.48 1.66", "Se 5.73 1.48 -1.66", "Mo 2.55 5.16 0.00", "Se 4.18 4.30 1.67", "Se 4.18 4.30 -1.67", "Mo 0.88 -3.24 0.00", "Se -2.21 -1.35 1.67", "Se -2.21 -1.35 -1.67"], "landing_from_above": ["Cr 3.16 1.10 1.71", "Mo 2.12 -0.88 0.02", "Se 3.95 -1.39 1.72", "Se 3.91 -1.35 -1.65", "Se -3.90 1.49 -1.63", "Mo 5.66 -0.39 0.01", "Mo -0.41 -0.87 0.02", "Mo -2.23 2.57 0.01", "Se -2.41 4.35 1.71", "Se -2.41 4.35 -1.70", "Mo 0.11 2.32 0.04", "Se 0.69 0.55 1.84", "Se 0.82 0.54 -1.68", "Mo -0.78 5.26 0.01", "Se 0.83 4.13 1.65", "Se 0.82 4.09 -1.62", "Mo 4.35 2.56 -0.07", "Se 5.78 1.47 1.72", "Se 5.82 1.44 -1.73", "Mo 2.54 5.18 -0.01", "Se 4.17 4.34 1.67", "Se 4.17 4.38 -1.76", "Mo 0.87 -3.25 0.01", "Se -2.25 -1.37 1.68", "Se -2.22 -1.36 -1.67"], "deepest_minimum": ["Cr 1.76 -1.73 1.77", "Mo 2.81 0.27 0.07", "Se 4.17 -1.20 1.77", "Se 4.02 -1.22 -1.58", "Se -3.91 1.48 -1.65", "Mo 5.84 -0.41 0.01", "Mo -0.40 -0.99 0.01", "Mo -2.21 2.55 -0.01", "Se -2.42 4.33 1.68", "Se -2.42 4.32 -1.72", "Mo 0.17 2.33 0.01", "Se 0.75 0.55 1.80", "Se 0.91 0.52 -1.65", "Mo -0.80 5.25 -0.02", "Se 0.78 4.14 1.65", "Se 0.77 4.10 -1.67", "Mo 4.20 2.17 0.01", "Se 5.87 1.48 1.69", "Se 5.84 1.44 -1.70", "Mo 2.47 5.12 -0.01", "Se 4.10 4.16 1.64", "Se 4.10 4.15 -1.65", "Mo 0.63 -3.30 0.03", "Se -2.26 -1.39 1.66", "Se -2.22 -1.38 -1.67"], "top_of_the_path": ["Cr 2.27 2.11 0.00", "Mo 2.13 -0.86 0.00", "Se 3.94 -1.33 1.67", "Se 3.94 -1.33 -1.67", "Se -3.99 1.48 -1.67", "Mo 5.68 -0.39 0.00", "Mo -0.42 -0.90 0.00", "Mo -2.45 2.61 0.00", "Se -2.46 4.38 1.72", "Se -2.46 4.38 -1.72", "Mo -0.20 2.24 0.00", "Se 0.78 0.54 1.72", "Se 0.78 0.54 -1.72", "Mo -0.81 5.22 0.00", "Se 0.82 4.01 1.60", "Se 0.82 4.01 -1.60", "Mo 4.44 2.61 0.00", "Se 5.85 1.46 1.71", "Se 5.85 1.46 -1.71", "Mo 2.56 5.15 0.00", "Se 4.24 4.38 1.73", "Se 4.24 4.38 -1.73", "Mo 0.87 -3.26 0.00", "Se -2.23 -1.37 1.68", "Se -2.23 -1.37 -1.68"]}, "run_times": ["relaxation with r²SCAN+rVV10 in our DFT code (3 atoms): 7 s on 8 vCPUs (AMD EPYC).", "starting structures, relaxed by the learned potential PET-MAD-S 1.6 (77 atoms): 75 s on 4 vCPUs (AMD EPYC).", "r²SCAN+rVV10 relaxations in our DFT code, with searches for lower electronic states, 49 runs (77 to 78 atoms): 185 to 4,062 s each on 16 vCPUs (AMD EPYC, Intel Xeon).", "a search for resting places and paths, by the learned potential PET-MAD-S 1.6 (78 atoms): 1,887 s on 8 vCPUs (AMD EPYC).", "r²SCAN+rVV10 climbing elastic band in our DFT code, with a search for lower electronic states at its top, 21 runs (78 atoms): 1,077 to 9,071 s each on 16 vCPUs (AMD EPYC, Intel Xeon).", "single points in our DFT code, with searches for lower electronic states, by r²SCAN+rVV10, rev-vdW-DF2, RPBE, 7 runs (1 to 78 atoms): 35 to 3,217 s each on 16 vCPUs (AMD EPYC, Intel Xeon 6975P-C, Intel Xeon Platinum 8259CL).", "HSE06+rVV10 single point in our DFT code, started from r²SCAN+rVV10's, with searches for lower electronic states, 3 runs (78 atoms): 80 to 154 s each on one H100.", "single points in our DFT code, with searches for lower electronic states, by r²SCAN+rVV10 (77 atoms): 640 s on 16 vCPUs (Intel Xeon).", "HSE06+rVV10 single point in our DFT code, started from r²SCAN+rVV10's, with searches for lower electronic states, 2 runs (1 to 77 atoms): 17 to 92 s each on one H200.", "r²SCAN+rVV10 relaxation of the solid metal in our DFT code (2 atoms): 10 s on 8 vCPUs (AMD EPYC)."]}